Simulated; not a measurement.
{"formula": "CuWO4", "space_group": "P-1", "property": "core-level shift in X-ray photoemission", "of": {"line": "W 4f", "reference": "tungsten, in space group 229"}, "method": {"name": "r²SCAN without spin–orbit coupling, with a core electron taken out of one atom in a supercell of 96 atoms, and the valence electrons relaxed (ΔSCF). Our own script subtracts the reference crystal's result", "program": "VASP 6.6.1, with our DFT code and pydefect 0.10.1 for a charged supercell's images", "known_error": "Our only tests on magnets were ten lines of Fe, Co, Ni, NiO, Co₃Sn₂S₂, CuBi₂O₄ and VN (to which r²SCAN gives moments), of which divalent Cu's lay 1.5 eV below the measured one, and the others from 0.7 below to 0.4 above, while in ionic oxides without moments most lines were about 1 eV too high."}, "notes": ["The hole leaves the supercell charged. The screening part includes a correction of +0.35 eV for its periodic images, with the electrons' permittivity of 4.6 to 6.5 that our DFT code gives in PBEsol+U.", "Counted from the valence band's top, as the known error's measurements of such crystals are too, a shift tells as much of that top as of the atom's charge. Counted from the Fermi level, as most spectra are, the line would lie higher by up to that top's real distance from the conduction band. The top is r²SCAN's, whose error differs between kinds of state, so a small shift between two crystals with unlike tops may be the functional's.", "A positive shift is a higher binding energy than the reference's. The initial-state part is from the level's depth in the ground state, and the screening part is positive where the hole is screened less well than in the reference. Satellites, vibrations and surfaces are left out.", "The level's depth is from the crystal's own cell, and the screening part from two runs of the supercell with the same settings, with the hole and without. There the hole's atom is a species of its own, and the others may have softer PAW files.", "The reference was calculated at its measured structure.", "The remaining notes are on the crystal's structure and ground state.", "r²SCAN can choose the wrong magnetic order, or give one to a crystal that really has none."], "caution": "The crystal's structure or ground state is in some doubt; see the notes after the results.", "structure": {"cell": {"a": 4.72, "b": 4.874, "c": 5.874, "alpha": 87.78, "beta": 82.03, "gamma": 86.96}, "sites": [["Cu", "2i", 0.0065, 0.2476, 0.3447], ["W", "2i", 0.4779, 0.2551, 0.8279], ["O", "2i", 0.2348, 0.9036, 0.3806], ["O", "2i", 0.2491, 0.4297, 0.649], ["O", "2i", 0.2832, 0.9485, 0.911], ["O", "2i", 0.2858, 0.4289, 0.1206]], "relaxed_in": "r²SCAN", "starting_structure": "a measured one from the Crystallography Open Database"}, "values": {"binding_energy_from_the_valence_band_top_eV": 33.25, "binding_energy_shift_eV": 1.85, "initial_state_part_eV": 0.66, "screening_part_eV": 1.19, "counted_from": "the valence band's top", "reference_counted_from": "the Fermi level"}, "ground_state": {"method": "r²SCAN", "program": "our DFT code", "energy_above_hull_meV_per_atom": 4, "magnetic_order": "antiferromagnetic"}, "repeats": [{"of": "a core-hole calculation", "report": ["Binding energies of W 4f7/2 by our DFT code in r²SCAN, with a hole in the same supercell and on the same scale: W 33.23 eV. Their zero is corrected by VASP's finer mesh of k-points, so this doesn't check where that lies. Less VASP's initial-state estimate, they leave a mean screening shift of +1.16 eV. Whether the crystal is treated as a metal is taken from VASP, and our DFT code's run isn't checked for keeping the moments that it was started with.", "The second screening shift is our DFT code's whole shift less VASP's initial-state estimate, so it includes any difference between the codes' ground-state levels."], "run_times": {"this_calculation": ["Our DFT code, r²SCAN ΔSCF core-level binding energy from a ground state and a spin-polarised core-hole run (27 atoms, 4×4×4 k-mesh): 19 s on 16 vCPUs (AMD EPYC)."]}}], "notes_on_the_results": {"notes": ["The spins were started in the crystal's antiferromagnetic order. The reference, tungsten, is calculated with no moments allowed, so any shift includes what the moments themselves do.", "The remaining notes are on the crystal's structure and ground state.", "Without a U, the gap in r²SCAN of a compound with moments on an open d shell can be several times too narrow."]}, "run_times": {"this_property": ["Our DFT code, PBEsol+U DFPT permittivity and Born charges with their ground state (24 atoms, 80 k-points, further k-points of its own for the field's response, spin-polarised): 98 s on 16 vCPUs (AMD EPYC).", "pydefect, image-charge correction: 2 s on 4 vCPUs (AMD EPYC).", "Its runs, timed or not, include those on its reference."]}}